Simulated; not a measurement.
{"material": "amorphous SiO₂/largely crystalline HfO₂ with an oxide layer of 50% B and 50% Mo", "family": "dipole layers between amorphous silica and largely crystalline hafnia", "design": {"dopant": "Mo", "codopant": "B", "share": 50}, "added_cations_1e14_per_cm2": {"B": 3.63, "Mo": 3.63}, "method": "Learned potentials made this structure. NEP89 quenched the two films, and PET-MAD relaxed them, and then, with every mass set to 25 u, melted the middle of the stack at 5000 K, held it at 3200 K for 4.5 ps, cooled it to 1400 K in 9 ps and then to 100 K, and relaxed it. r²SCAN at 500 eV (PAW, Γ point, dipole correction) then relaxed it for up to 12 steps, towards 0.12 eV/Å. Atoms tagged 0 stayed where the potentials put them, and those tagged 2 moved as one body. The undoped stacks' and crystalline oxides' values were calculated beforehand in the DFT code, with the same PAW files. A threshold shift is the vacuum step of a blank, which is the same stack with a layer of HfO₂, less this stack's.", "check_against_measurements": "This method missed its check: for six elements, differences between mean shifts were 0.32 V off, where 0.25 was allowed and predicting no change gives 0.44. That supports a large change's direction, and not its size. The other quantities are unchecked. No measured shift was compared for B. No measured shift was compared for Mo.", "limits": "There is no silicon channel, gate metal or fixed charge, and the layer was put at the interface by hand. The potentials have no explicit long-range electrostatics. PET-MAD's energies favour large dipoles more than r²SCAN's do, so it probably exaggerates differences between layers. The slab's free faces can set its gap. The melt's height is fixed by an assumed volume for each oxide, which the added thickness mostly repeats.", "note": "This is one small glass. Its step scatters from glass to glass by 0.6 to 1.2 V, depending on the layer, so only the mean of many is a prediction. A state's shares are as the DFT code divides it among the atoms, and another division would give other shares.", "zero_of_the_shifts": "The blank only adds HfO₂ to HfO₂, which should shift nothing, yet its vacuum step lies 0.26 ± 0.05 V from that of the stack with no layer, for an unknown cause. So the zero of these shifts is unsure by about that much, and those from the blank were mostly more negative than the measured ones. This layer's mean shift is negative from the blank and positive from the stack with no layer, so the calculation doesn't show which way it moves a threshold.", "threshold_shift_of_all_cells_V": {"mean": -0.224, "standard_error": 0.072, "cells": 122, "mean_from_the_stack_with_no_layer": 0.048}, "r2SCAN": {"vacuum_step_hafnia_less_silica_eV": -0.634, "slab_gap_eV": 1.794, "highest_filled_state_shares": {"Si": 0.0, "O": 0.96, "Hf": 0.04, "B": 0.0, "Mo": 0.0}, "lowest_empty_state_shares": {"Si": 0.01, "O": 0.4, "Hf": 0.02, "B": 0.0, "Mo": 0.57}, "threshold_shift_V": -1.232, "largest_force_left_eV_per_angstrom": 0.119, "dopants": {"B": {"effective_coordination_number": 2.95, "oxygen_bond_angstrom": 1.368, "share_of_its_oxygens_on_Si": 0.67, "share_of_its_oxygens_on_Hf": 0.25}, "Mo": {"effective_coordination_number": 4.49, "oxygen_bond_angstrom": 1.817, "share_of_its_oxygens_on_Si": 0.17, "share_of_its_oxygens_on_Hf": 0.5}}, "Si_O_Si_bridges": 41, "oxygens_on_one_Si": 15, "O_O_bonds": 0}, "structure_from_the_learned_potentials": {"cell_angstrom": [10.5, 10.5, 30.0], "elements": "Si O O O O Si O Si O O O O O O O O Si O O O O Si Si O Si Si Si Si O O O O O O O O O Si O O O Si Si O O O Si O Si Si Si Si O O Si O O O O O O O Si Si O O Si Si O Si O O O O O O O Hf O O O O O O Hf Hf Hf Hf Hf Hf Hf O O Hf Hf Hf Hf Hf Hf Hf Hf Hf Hf O O O O O Hf O O O Hf O O Hf O O O O O O O O O O O O O Hf O O Hf O O O O O Hf O O O O O O O O O O O O O B Mo B B O O Mo O Mo O Mo B O O O O O O", "tags": "00000110011001011111111110001000100000011011111001110100100101001111111022111212111212111222212111111221221221112122111222122212221122221112211211111111111111111111111111", "positions_angstrom": [[9.438, 1.567, 7.48], [3.667, 6.087, 7.639], [10.252, 8.343, 5.859], [7.912, 2.169, 7.633], [0.241, 3.894, 8.761], [0.779, 9.256, 11.051], [8.855, 2.276, 15.551], [0.986, 3.529, 7.388], [6.335, 0.138, 7.394], [5.823, 9.18, 14.144], [2.472, 1.875, 12.836], [3.45, 8.221, 9.163], [4.907, 9.695, 5.502], [1.662, 2.035, 10.606], [9.073, 8.654, 8.359], [9.604, 4.848, 11.198], [3.543, 0.546, 16.674], [8.309, 3.813, 9.269], [7.423, 3.181, 11.653], [6.244, 4.838, 10.186], [3.745, 9.381, 16.029], [6.438, 6.367, 10.694], [6.977, 3.419, 10.092], [1.526, 8.679, 12.366], [9.601, 4.718, 9.564], [6.342, 1.71, 7.749], [2.511, 9.424, 8.572], [1.383, 8.343, 6.063], [4.327, 8.973, 18.763], [2.467, 2.821, 7.51], [5.47, 8.047, 7.443], [5.261, 2.635, 6.933], [5.329, 3.367, 16.265], [9.355, 0.16, 6.699], [1.267, 4.969, 6.713], [10.402, 2.577, 6.624], [9.43, 6.233, 9.099], [3.481, 10.419, 5.914], [10.253, 1.352, 8.874], [1.772, 9.897, 9.911], [5.268, 6.928, 9.801], [2.72, 5.62, 6.393], [9.873, 3.366, 14.912], [9.779, 2.35, 11.435], [6.151, 2.222, 9.344], [6.25, 6.387, 12.307], [8.969, 3.584, 12.019], [7.583, 8.795, 6.114], [6.082, 9.27, 6.579], [2.666, 4.917, 13.06], [2.331, 2.413, 14.398], [9.071, 7.668, 9.64], [2.229, 6.995, 5.629], [10.386, 0.056, 11.293], [9.071, 9.065, 6.77], [2.196, 9.582, 5.344], [9.138, 3.904, 13.576], [1.453, 8.596, 7.669], [3.56, 4.339, 5.726], [7.684, 7.389, 10.433], [3.37, 10.364, 7.554], [10.286, 8.084, 10.603], [4.518, 7.212, 8.452], [3.714, 2.834, 6.413], [9.456, 0.691, 17.543], [7.365, 8.632, 19.104], [9.043, 0.728, 15.976], [1.956, 7.746, 13.586], [0.726, 2.593, 14.557], [0.158, 1.432, 10.464], [2.061, 4.011, 11.854], [3.457, 1.497, 5.483], [0.271, 9.834, 22.629], [3.775, 2.06, 22.838], [0.084, 6.264, 18.901], [10.414, 9.167, 18.957], [2.339, 0.684, 20.338], [7.274, 0.588, 24.218], [5.549, 3.457, 21.039], [7.269, 9.834, 22.631], [3.921, 3.565, 19.142], [5.687, 5.952, 20.354], [3.685, 6.496, 19.108], [5.521, 6.995, 24.649], [7.353, 4.785, 20.477], [3.773, 0.586, 24.217], [8.814, 2.023, 19.138], [7.148, 10.077, 20.523], [2.226, 2.268, 19.044], [2.022, 8.425, 23.114], [9.022, 3.178, 23.134], [9.02, 4.552, 24.603], [2.023, 1.738, 24.653], [0.511, 9.522, 17.006], [5.522, 8.425, 23.114], [0.409, 10.327, 20.566], [9.081, 7.601, 19.495], [5.492, 2.173, 19.319], [5.643, 7.535, 18.863], [3.866, 4.896, 20.599], [3.752, 9.731, 20.501], [7.271, 5.844, 24.228], [3.771, 5.845, 24.228], [5.55, 8.597, 20.979], [9.021, 6.994, 24.649], [5.52, 9.799, 24.581], [7.088, 0.902, 18.911], [2.02, 4.552, 24.603], [5.523, 3.177, 23.135], [2.927, 3.956, 14.345], [7.776, 6.08, 18.653], [2.23, 5.439, 16.902], [0.271, 5.844, 24.227], [1.985, 0.201, 17.301], [3.77, 4.585, 22.649], [0.273, 0.588, 24.217], [9.021, 8.724, 21.087], [8.923, 0.657, 20.65], [10.133, 4.627, 15.921], [0.271, 4.586, 22.647], [5.522, 4.553, 24.602], [7.272, 4.587, 22.648], [1.963, 8.804, 20.991], [0.272, 2.063, 22.838], [9.025, 9.797, 24.582], [2.021, 6.994, 24.647], [9.462, 7.219, 16.995], [3.772, 7.308, 22.832], [0.271, 7.308, 22.83], [9.022, 8.424, 23.114], [9.028, 3.374, 20.944], [0.321, 1.725, 19.46], [2.024, 3.177, 23.134], [9.023, 1.737, 24.656], [7.272, 7.308, 22.831], [7.274, 2.062, 22.839], [5.476, 5.683, 14.413], [7.124, 3.385, 19.016], [0.199, 4.658, 20.463], [5.525, 1.737, 24.656], [2.023, 9.8, 24.582], [5.309, 0.685, 20.663], [3.91, 1.304, 18.163], [3.767, 9.833, 22.629], [6.154, 8.167, 16.799], [3.093, 1.345, 15.294], [3.52, 7.982, 14.053], [4.053, 5.557, 12.518], [1.624, 8.467, 15.124], [7.678, 10.427, 15.675], [7.654, 4.974, 16.247], [5.231, 0.625, 16.345], [1.85, 4.175, 17.358], [5.85, 4.957, 16.065], [5.246, 5.893, 13.064], [2.081, 2.628, 11.766], [1.474, 4.314, 18.706], [9.056, 5.968, 20.825], [1.996, 6.406, 18.536], [1.657, 6.177, 13.386], [6.049, 9.605, 15.755], [1.812, 7.93, 17.737], [9.132, 5.492, 17.316], [3.042, 8.648, 15.162], [1.914, 5.94, 20.516], [5.266, 5.854, 17.42], [1.964, 2.935, 16.973], [10.199, 10.303, 15.353], [2.0, 3.413, 20.98], [9.514, 4.092, 18.497]]}, "structure_after_r2SCAN": {"cell_angstrom": [10.5, 10.5, 30.0], "elements": "Si O O O O Si O Si O O O O O O O O Si O O O O Si Si O Si Si Si Si O O O O O O O O O Si O O O Si Si O O O Si O Si Si Si Si O O Si O O O O O O O Si Si O O Si Si O Si O O O O O O O Hf O O O O O O Hf Hf Hf Hf Hf Hf Hf O O Hf Hf Hf Hf Hf Hf Hf Hf Hf Hf O O O O O Hf O O O Hf O O Hf O O O O O O O O O O O O O Hf O O Hf O O O O O Hf O O O O O O O O O O O O O B Mo B B O O Mo O Mo O Mo B O O O O O O", "tags": "00000110011001011111111110001000100000011011111001110100100101001111111022111212111212111222212111111221221221112122111222122212221122221112211211111111111111111111111111", "positions_angstrom": [[9.438, 1.567, 7.48], [3.667, 6.087, 7.639], [10.252, 8.343, 5.859], [7.912, 2.169, 7.633], [0.241, 3.894, 8.761], [0.769, 9.261, 11.048], [8.927, 2.098, 15.396], [0.986, 3.529, 7.388], [6.335, 0.138, 7.394], [6.065, 9.05, 14.068], [2.585, 1.864, 12.752], [3.45, 8.221, 9.163], [4.907, 9.695, 5.502], [1.769, 2.009, 10.528], [9.073, 8.654, 8.359], [9.569, 4.862, 11.184], [3.785, 0.531, 16.547], [8.279, 3.844, 9.245], [7.531, 3.044, 11.637], [6.275, 4.799, 10.368], [3.972, 9.316, 15.898], [6.439, 6.372, 10.726], [6.999, 3.391, 10.125], [1.543, 8.675, 12.341], [9.589, 4.718, 9.553], [6.342, 1.71, 7.749], [2.511, 9.424, 8.572], [1.383, 8.343, 6.063], [4.531, 8.928, 18.67], [2.467, 2.821, 7.51], [5.47, 8.047, 7.443], [5.261, 2.635, 6.933], [5.537, 3.314, 16.096], [9.355, 0.16, 6.699], [1.267, 4.969, 6.713], [10.402, 2.577, 6.624], [9.43, 6.233, 9.099], [3.481, 10.419, 5.914], [10.253, 1.352, 8.874], [1.761, 9.891, 9.901], [5.272, 6.838, 9.768], [2.72, 5.62, 6.393], [9.975, 3.208, 14.85], [9.96, 2.411, 11.41], [6.155, 2.223, 9.344], [6.256, 6.504, 12.332], [9.042, 3.552, 12.003], [7.583, 8.795, 6.114], [6.082, 9.27, 6.579], [2.73, 4.894, 13.008], [2.45, 2.36, 14.329], [9.062, 7.666, 9.636], [2.229, 6.995, 5.629], [10.422, 0.087, 11.303], [9.071, 9.065, 6.77], [2.196, 9.582, 5.344], [9.258, 3.851, 13.554], [1.453, 8.596, 7.669], [3.56, 4.339, 5.726], [7.664, 7.4, 10.404], [3.37, 10.364, 7.554], [10.254, 8.106, 10.615], [4.518, 7.212, 8.452], [3.714, 2.834, 6.413], [9.714, 0.687, 17.448], [7.581, 8.54, 19.014], [9.206, 0.59, 15.911], [2.05, 7.736, 13.52], [0.837, 2.439, 14.522], [0.25, 1.431, 10.435], [2.136, 4.002, 11.784], [3.457, 1.497, 5.483], [0.488, 9.804, 22.544], [3.993, 2.03, 22.752], [0.275, 6.216, 18.775], [10.624, 9.143, 18.868], [2.586, 0.655, 20.214], [7.491, 0.558, 24.133], [5.778, 3.409, 20.951], [7.487, 9.804, 22.546], [4.152, 3.501, 19.07], [5.913, 5.893, 20.251], [3.883, 6.438, 19.037], [5.739, 6.965, 24.564], [7.548, 4.71, 20.419], [3.991, 0.557, 24.132], [9.049, 1.976, 19.062], [7.374, 10.023, 20.432], [2.454, 2.229, 18.926], [2.239, 8.396, 23.029], [9.24, 3.149, 23.048], [9.238, 4.523, 24.518], [2.241, 1.708, 24.568], [0.751, 9.483, 16.925], [5.74, 8.395, 23.028], [0.649, 10.305, 20.49], [9.315, 7.585, 19.421], [5.728, 2.114, 19.229], [5.821, 7.482, 18.785], [4.052, 4.838, 20.511], [3.972, 9.69, 20.42], [7.489, 5.815, 24.143], [3.989, 5.815, 24.142], [5.768, 8.556, 20.884], [9.239, 6.964, 24.564], [5.738, 9.769, 24.496], [7.327, 0.837, 18.829], [2.237, 4.523, 24.517], [5.741, 3.147, 23.049], [2.97, 3.928, 14.286], [8.039, 6.0, 18.474], [2.389, 5.44, 16.781], [0.489, 5.814, 24.142], [2.229, 0.166, 17.174], [3.988, 4.555, 22.563], [0.49, 0.558, 24.132], [9.24, 8.693, 20.996], [9.154, 0.616, 20.566], [10.252, 4.441, 15.886], [0.488, 4.556, 22.562], [5.739, 4.523, 24.517], [7.49, 4.557, 22.562], [2.178, 8.786, 20.899], [0.49, 2.033, 22.753], [9.242, 9.768, 24.497], [2.238, 6.964, 24.562], [9.752, 7.1, 16.796], [3.99, 7.278, 22.747], [0.489, 7.278, 22.745], [9.24, 8.394, 23.029], [9.238, 3.329, 20.868], [0.555, 1.707, 19.392], [2.242, 3.147, 23.048], [9.241, 1.707, 24.57], [7.489, 7.278, 22.746], [7.492, 2.033, 22.754], [5.516, 5.742, 14.435], [7.35, 3.332, 18.927], [0.41, 4.602, 20.362], [5.742, 1.707, 24.571], [2.241, 9.77, 24.497], [5.538, 0.634, 20.568], [4.155, 1.274, 18.034], [3.985, 9.803, 22.544], [6.273, 7.992, 16.712], [3.304, 1.305, 15.162], [3.644, 7.999, 13.87], [4.127, 5.536, 12.51], [1.819, 8.432, 15.073], [7.88, 10.183, 15.778], [7.843, 4.94, 16.123], [5.458, 0.553, 16.206], [2.084, 4.16, 17.243], [6.038, 4.918, 16.004], [5.284, 5.946, 13.09], [2.178, 2.617, 11.691], [1.746, 4.294, 18.606], [9.24, 5.927, 20.698], [2.196, 6.372, 18.453], [1.739, 6.169, 13.338], [6.209, 9.46, 15.69], [2.034, 7.923, 17.698], [9.35, 5.436, 17.244], [3.236, 8.622, 15.032], [2.074, 5.93, 20.412], [5.508, 5.683, 17.461], [2.202, 2.921, 16.852], [10.364, 10.178, 15.271], [2.23, 3.395, 20.882], [9.774, 4.04, 18.45]]}, "run_times": ["melt and quench of 2 cells with the learned potential PET-MAD, 64 runs (170 atoms): 2,168 to 5,358 s each on 4 vCPUs (AMD EPYC, Intel Xeon).", "r²SCAN relaxation, 128 runs (170 atoms): 112 to 1,341 s each on 16 vCPUs (AMD EPYC, Intel Xeon).", "HSE06 single point, 4 runs (170 atoms): 652 to 922 s each on 16 vCPUs (AMD EPYC, Intel Xeon)."]}